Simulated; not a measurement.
{"formula": "TaFeCoPt", "space_group": "Pmmm", "property": "electric field gradients and quadrupole couplings", "method": {"name": "r²SCAN", "program": "dft", "known_error": "These runs use the DFT code's usual PAW data, as the ground state did."}, "notes": ["The gradients are for atoms at rest. Vzz is the tensor's principal value of largest size. A coupling is the size of eQVzz/h, for the isotope's tabulated quadrupole moment Q (Stone, IAEA, INDC(NDS)-0833, 2021).", "Spin–orbit coupling is left out, which can move the gradients at and beside Ta and Pt. In our tests it moved some heavy elements' by next to nothing, and Bi's in Bi₂Se₃ by over half.", "We haven't compared a gradient at Pt with measurement, so the known error doesn't cover it.", "The gradients are those of the magnetic state, whose order, uneven filling of the orbitals or slight distortion can give a site a gradient or an asymmetry that the structure's symmetry forbids. Where it makes a site's atoms differ, the largest is given. An NQR line leaves out the hyperfine field of that order, which would split it.", "The remaining notes are on the crystal's structure and ground state.", "r²SCAN puts the magnetic metals Cr, Fe and Co too low in energy beside many of their compounds, so one that has been made can seem unstable, most of all where that element is among its competing phases.", "r²SCAN can give a metal moments that are too large, or that the real one lacks, and can choose the wrong order."], "caution": "Some of these results are doubtful; see the notes after them.", "values": {"sites": {"Ta": {"Vzz_1e21_V_per_m2": 3.59, "asymmetry": 0.94, "isotope": "181Ta", "quadrupole_coupling_size_MHz": 275, "highest_NQR_line_MHz": 53.4}, "Fe": {"Vzz_1e21_V_per_m2": 3.65, "asymmetry": 0.31}, "Co": {"Vzz_1e21_V_per_m2": 0.62, "asymmetry": 0.56, "isotope": "59Co", "quadrupole_coupling_size_MHz": 6.25, "highest_NQR_line_MHz": 1.3}, "Pt": {"Vzz_1e21_V_per_m2": -1.82, "asymmetry": 0.05, "Vzz_axis": "along a"}}}, "structure": {"cell": {"a": 3.671, "b": 3.793, "c": 3.862}, "sites": [["Ta", "1a", 0, 0, 0], ["Fe", "1d", 0.5, 0, 0.5], ["Co", "1f", 0.5, 0.5, 0], ["Pt", "1g", 0, 0.5, 0.5]], "relaxed_in": "r²SCAN", "starting_structure": "a calculated one from the Alexandria database"}, "ground_state": {"method": "r²SCAN", "program": "dft", "energy_above_hull_meV_per_atom": 150, "magnetic_order": "ferromagnetic"}, "notes_on_the_results": {"notes": ["By Löwdin's projections in the DFT code, Pt's d orbitals hold 8.88 electrons, and dxy + dx²−y² − (dxz + dyz)/2 − dz² is −0.07, with z along the axis of Vzz. These counts move charge from anions to cations, so they compare only between sites with like neighbours, and to about 0.03 electron. A positive imbalance makes Vzz more positive, but uneven p orbitals, which aren't counted, often outweigh it.", "The gradient at Pt is what is left of large parts that cancel.", "At Ta, Fe and Co, a coarser mesh of k-points may change the gradient by up to a quarter, or by 0.04 × 10²¹ V/m² where it is small.", "Where the asymmetry is near 1, Vzz's sign and axis say little."]}, "run_times": {"this_property": ["r²SCAN single point with electric field gradients (4 atoms, 18,480 k-points, spin-polarised): 2.8 min on 16 vCPUs (Intel Xeon).", "r²SCAN single point with electric field gradients on a coarser k-mesh as a check (4 atoms, 7,200 k-points, spin-polarised): 76 s on 16 vCPUs (Intel Xeon).", "r²SCAN single point (4 atoms, 3,744 k-points, spin-polarised): 57 s on 16 vCPUs (AMD EPYC).", "Together these used 80 vCPU-minutes."]}}